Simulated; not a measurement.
{"series": "On fluorinated α-Al₂O₃(0001), with 10.2 F per nm², one Al atom takes one CH₃COO after another", "what_changes": "their number", "about": "These values are gathered from the members' own records, and the series may have further members that aren't given here. A pair of members is compared in the methods that have both. The methods disagree on it if two put it in opposite orders, each by more than any stated margin, and it's otherwise too close to tell if one is within that margin. Signs are counted likewise. A percentage is null where the mean size is within the margin. Agreement between methods doesn't show that they're right.", "quantities": [{"quantity": "the energy to take up the last ligand from its acid, in eV", "methods_and_checks": ["A model of a step in thermal atomic layer etching. Materials and reagents are varied systematically, so this pair needn't be a known or workable etch. Each value is the energy of its equation's right side less the left, so a large positive one is a very unfavourable step. What isn't in square brackets is a gas. Each gas is the one written molecule, though some would condense or form dimers, as those of Al and Ga do strongly. Plane-wave PAW DFT, with no zero-point terms. Learned potentials proposed the structures, r²SCAN+rVV10 converged them, and any other method is a single point on those. RPBE has no dispersion term, so can put a state that dispersion binds, as it does a large adsorbed molecule, far too high. This sort missed our check against the temperatures at which chlorosilanes and TiCl₄ begin to etch fluoride powders, which tests only an order. Over 17 cases, the energy of an atom's whole removal from one flat face in r²SCAN+rVV10 put 28 of 38 like pairs (74%) in the measured order, where the mark was 75% and chance gives 50%. Those cases rest on seven slabs, and no other ligand or sort of surface was tested. With two or more ligands on the atom, one search alone can miss a far lower form. "], "members": [{"member": "1", "note": "[surface] + CH₃COOH → [Al with 1 CH₃COO] + HF. It starts from a rebuilt surface, 0.97 eV below the prepared one in r²SCAN+rVV10, in which the Al atom has moved 5.5 Å and has 3 F and 3 O as neighbours. Its own record lists a doubt.", "r²SCAN+rVV10": -1.16, "HSE06-D3(BJ)": -1.24, "rev-vdW-DF2": -1.06, "RPBE": -0.8, "ωB97M-V": -1.17}, {"member": "2", "note": "[Al with 1 CH₃COO] + CH₃COOH → [Al with 2 CH₃COO] + HF. It starts from a rebuilt surface, 0.97 eV below the prepared one in r²SCAN+rVV10, in which the Al atom has moved 5.5 Å and has 3 F and 3 O as neighbours. Its own record lists a doubt.", "r²SCAN+rVV10": -0.54, "HSE06-D3(BJ)": -0.61, "rev-vdW-DF2": -0.48, "RPBE": 0.11, "ωB97M-V": -0.61}, {"member": "3", "note": "[Al with 2 CH₃COO] + CH₃COOH → [Al with 3 CH₃COO] + HF. It starts from a rebuilt surface, 0.97 eV below the prepared one in r²SCAN+rVV10, in which the Al atom has moved 5.5 Å and has 3 F and 3 O as neighbours. With 3 CH₃COO, 1 of the surface's own F has gone to a new site, and that state's energy includes this, on which the methods can differ much. Its own record lists a doubt.", "r²SCAN+rVV10": 0.13, "HSE06-D3(BJ)": 0.13, "rev-vdW-DF2": 0.2, "RPBE": 0.78, "ωB97M-V": 0.07}], "agreement": {"margin": 0.03, "all methods but RPBE": {"on_each_member's_sign": {"agree": 3, "disagree": 0}, "on_each_pair's_order": {"agree": 3, "disagree": 0}}, "all methods": {"on_each_member's_sign": {"agree": 2, "disagree": 1}, "on_each_pair's_order": {"agree": 3, "disagree": 0}}, "HSE06-D3(BJ) against r²SCAN+rVV10": {"on_each_member's_sign": {"agree": 3, "disagree": 0}, "on_each_pair's_order": {"agree": 3, "disagree": 0}, "mean_difference": -0.05, "mean_absolute_difference_as_percent_of_the_mean_size": 8.2, "mean_absolute_difference_in_changes_between_members_as_percent_of_their_mean_size": 6.2}, "rev-vdW-DF2 against r²SCAN+rVV10": {"on_each_member's_sign": {"agree": 3, "disagree": 0}, "on_each_pair's_order": {"agree": 3, "disagree": 0}, "mean_difference": 0.0767, "mean_absolute_difference_as_percent_of_the_mean_size": 12.6, "mean_absolute_difference_in_changes_between_members_as_percent_of_their_mean_size": 3.1}, "ωB97M-V against r²SCAN+rVV10": {"on_each_member's_sign": {"agree": 3, "disagree": 0}, "on_each_pair's_order": {"agree": 3, "disagree": 0}, "mean_difference": -0.0467, "mean_absolute_difference_as_percent_of_the_mean_size": 7.7, "mean_absolute_difference_in_changes_between_members_as_percent_of_their_mean_size": 4.7}, "RPBE against r²SCAN+rVV10": {"on_each_member's_sign": {"agree": 2, "disagree": 1}, "on_each_pair's_order": {"agree": 3, "disagree": 0}, "mean_difference": 0.553, "mean_absolute_difference_as_percent_of_the_mean_size": 90.7, "mean_absolute_difference_in_changes_between_members_as_percent_of_their_mean_size": 22.5}}}, {"quantity": "the energy for the atom to leave with its ligands, in eV", "methods_and_checks": ["A model of a step in thermal atomic layer etching. Materials and reagents are varied systematically, so this pair needn't be a known or workable etch. Each value is the energy of its equation's right side less the left, so a large positive one is a very unfavourable step. What isn't in square brackets is a gas. Each gas is the one written molecule, though some would condense or form dimers, as those of Al and Ga do strongly. Plane-wave PAW DFT, with no zero-point terms. Learned potentials proposed the structures, r²SCAN+rVV10 converged them, and any other method is a single point on those. RPBE has no dispersion term, so can put a state that dispersion binds, as it does a large adsorbed molecule, far too high. This sort missed our check against the temperatures at which chlorosilanes and TiCl₄ begin to etch fluoride powders, which tests only an order. Over 17 cases, the energy of an atom's whole removal from one flat face in r²SCAN+rVV10 put 28 of 38 like pairs (74%) in the measured order, where the mark was 75% and chance gives 50%. Those cases rest on seven slabs, and no other ligand or sort of surface was tested. With two or more ligands on the atom, one search alone can miss a far lower form. "], "members": [{"member": "1", "note": "[Al with 1 CH₃COO] → [vacancy] + AlF₂(CH₃COO). It starts from a rebuilt surface, 0.97 eV below the prepared one in r²SCAN+rVV10, in which the Al atom has moved 5.5 Å and has 3 F and 3 O as neighbours. Its own record lists a doubt.", "r²SCAN+rVV10": 5.11, "HSE06-D3(BJ)": 5.04, "rev-vdW-DF2": 4.54, "RPBE": 3.35, "ωB97M-V": 5.0}, {"member": "2", "note": "[Al with 2 CH₃COO] → [vacancy] + AlF(CH₃COO)₂. It starts from a rebuilt surface, 0.97 eV below the prepared one in r²SCAN+rVV10, in which the Al atom has moved 5.5 Å and has 3 F and 3 O as neighbours. Its own record lists a doubt.", "r²SCAN+rVV10": 5.7, "HSE06-D3(BJ)": 5.7, "rev-vdW-DF2": 5.14, "RPBE": 3.47, "ωB97M-V": 5.66}, {"member": "3", "note": "[Al with 3 CH₃COO] → [vacancy] + Al(CH₃COO)₃. It starts from a rebuilt surface, 0.97 eV below the prepared one in r²SCAN+rVV10, in which the Al atom has moved 5.5 Å and has 3 F and 3 O as neighbours. With 3 CH₃COO, 1 of the surface's own F has gone to a new site, and that state's energy includes this, on which the methods can differ much. Its own record lists a doubt.", "r²SCAN+rVV10": 5.58, "HSE06-D3(BJ)": 5.6, "rev-vdW-DF2": 5.0, "RPBE": 2.95, "ωB97M-V": 5.59}], "agreement": {"margin": 0.03, "all methods but RPBE": {"on_each_member's_sign": {"agree": 3, "disagree": 0}, "on_each_pair's_order": {"agree": 3, "disagree": 0}}, "all methods": {"on_each_member's_sign": {"agree": 3, "disagree": 0}, "on_each_pair's_order": {"agree": 2, "disagree": 1}}, "HSE06-D3(BJ) against r²SCAN+rVV10": {"on_each_member's_sign": {"agree": 3, "disagree": 0}, "on_each_pair's_order": {"agree": 3, "disagree": 0}, "mean_difference": -0.0167, "mean_absolute_difference_as_percent_of_the_mean_size": 0.5, "mean_absolute_difference_in_changes_between_members_as_percent_of_their_mean_size": 15.3}, "rev-vdW-DF2 against r²SCAN+rVV10": {"on_each_member's_sign": {"agree": 3, "disagree": 0}, "on_each_pair's_order": {"agree": 3, "disagree": 0}, "mean_difference": -0.57, "mean_absolute_difference_as_percent_of_the_mean_size": 10.4, "mean_absolute_difference_in_changes_between_members_as_percent_of_their_mean_size": 3.4}, "ωB97M-V against r²SCAN+rVV10": {"on_each_member's_sign": {"agree": 3, "disagree": 0}, "on_each_pair's_order": {"agree": 3, "disagree": 0}, "mean_difference": -0.0467, "mean_absolute_difference_as_percent_of_the_mean_size": 1.0, "mean_absolute_difference_in_changes_between_members_as_percent_of_their_mean_size": 20.3}, "RPBE against r²SCAN+rVV10": {"on_each_member's_sign": {"agree": 3, "disagree": 0}, "on_each_pair's_order": {"agree": 2, "disagree": 1}, "mean_difference": -2.21, "mean_absolute_difference_as_percent_of_the_mean_size": 40.4, "mean_absolute_difference_in_changes_between_members_as_percent_of_their_mean_size": 147.5}}}, {"quantity": "the energy of the whole removal from this site, in eV", "methods_and_checks": ["A model of a step in thermal atomic layer etching. Materials and reagents are varied systematically, so this pair needn't be a known or workable etch. Each value is the energy of its equation's right side less the left, so a large positive one is a very unfavourable step. What isn't in square brackets is a gas. Each gas is the one written molecule, though some would condense or form dimers, as those of Al and Ga do strongly. Plane-wave PAW DFT, with no zero-point terms. Learned potentials proposed the structures, r²SCAN+rVV10 converged them, and any other method is a single point on those. RPBE has no dispersion term, so can put a state that dispersion binds, as it does a large adsorbed molecule, far too high. This sort missed our check against the temperatures at which chlorosilanes and TiCl₄ begin to etch fluoride powders, which tests only an order. Over 17 cases, the energy of an atom's whole removal from one flat face in r²SCAN+rVV10 put 28 of 38 like pairs (74%) in the measured order, where the mark was 75% and chance gives 50%. Those cases rest on seven slabs, and no other ligand or sort of surface was tested. With two or more ligands on the atom, one search alone can miss a far lower form. "], "members": [{"member": "1", "note": "[surface] + CH₃COOH → [vacancy] + AlF₂(CH₃COO) + HF. It starts from a rebuilt surface, 0.97 eV below the prepared one in r²SCAN+rVV10, in which the Al atom has moved 5.5 Å and has 3 F and 3 O as neighbours. Its own record lists a doubt.", "r²SCAN+rVV10": 3.95, "HSE06-D3(BJ)": 3.79, "rev-vdW-DF2": 3.48, "RPBE": 2.55, "ωB97M-V": 3.82}, {"member": "2", "note": "[surface] + 2 CH₃COOH → [vacancy] + AlF(CH₃COO)₂ + 2 HF. It starts from a rebuilt surface, 0.97 eV below the prepared one in r²SCAN+rVV10, in which the Al atom has moved 5.5 Å and has 3 F and 3 O as neighbours. Its own record lists a doubt.", "r²SCAN+rVV10": 4.01, "HSE06-D3(BJ)": 3.85, "rev-vdW-DF2": 3.59, "RPBE": 2.78, "ωB97M-V": 3.88}, {"member": "3", "note": "[surface] + 3 CH₃COOH → [vacancy] + Al(CH₃COO)₃ + 3 HF. It starts from a rebuilt surface, 0.97 eV below the prepared one in r²SCAN+rVV10, in which the Al atom has moved 5.5 Å and has 3 F and 3 O as neighbours. Its own record lists a doubt.", "r²SCAN+rVV10": 4.01, "HSE06-D3(BJ)": 3.88, "rev-vdW-DF2": 3.66, "RPBE": 3.03, "ωB97M-V": 3.88}], "agreement": {"margin": 0.03, "all methods but RPBE": {"on_each_member's_sign": {"agree": 3, "disagree": 0}, "on_each_pair's_order": {"agree": 2, "disagree": 0, "too_close_to_tell": 1}}, "all methods": {"on_each_member's_sign": {"agree": 3, "disagree": 0}, "on_each_pair's_order": {"agree": 2, "disagree": 0, "too_close_to_tell": 1}}, "HSE06-D3(BJ) against r²SCAN+rVV10": {"on_each_member's_sign": {"agree": 3, "disagree": 0}, "on_each_pair's_order": {"agree": 2, "disagree": 0, "too_close_to_tell": 1}, "mean_difference": -0.15, "mean_absolute_difference_as_percent_of_the_mean_size": 3.8, "mean_absolute_difference_in_changes_between_members_as_percent_of_their_mean_size": 50.0}, "rev-vdW-DF2 against r²SCAN+rVV10": {"on_each_member's_sign": {"agree": 3, "disagree": 0}, "on_each_pair's_order": {"agree": 2, "disagree": 0, "too_close_to_tell": 1}, "mean_difference": -0.413, "mean_absolute_difference_as_percent_of_the_mean_size": 10.4, "mean_absolute_difference_in_changes_between_members_as_percent_of_their_mean_size": 200.0}, "ωB97M-V against r²SCAN+rVV10": {"on_each_member's_sign": {"agree": 3, "disagree": 0}, "on_each_pair's_order": {"agree": 2, "disagree": 0, "too_close_to_tell": 1}, "mean_difference": -0.13, "mean_absolute_difference_as_percent_of_the_mean_size": 3.3, "mean_absolute_difference_in_changes_between_members_as_percent_of_their_mean_size": 0.0}, "RPBE against r²SCAN+rVV10": {"on_each_member's_sign": {"agree": 3, "disagree": 0}, "on_each_pair's_order": {"agree": 2, "disagree": 0, "too_close_to_tell": 1}, "mean_difference": -1.2, "mean_absolute_difference_as_percent_of_the_mean_size": 30.2, "mean_absolute_difference_in_changes_between_members_as_percent_of_their_mean_size": 700.0}}}]}